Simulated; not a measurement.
{"material": "amorphous Hf₄₇La₂₉Ta₁₅Si₉ oxide", "family": "amorphous high-κ oxides", "design": {"base": "Hf", "second": "Si", "second_percent": 9, "third": "Ta", "third_percent": 15, "fourth": "La", "fourth_percent": 29, "nitrogen": 0}, "nominal_atomic_percent": {"Hf": 16.04, "La": 9.9, "O": 65.87, "Si": 3.07, "Ta": 5.12}, "method": "One cell of this glass, which learned potentials quenched from the melt and DFT then relaxed. One cell's values scatter about the glass's. Springs kept the hot anions from pairing. So fast a quench leaves more disorder than a real glass has, and the composition may really crystallise or unmix. VASP then calculated the cells in r²SCAN+rVV10 at one k-point, without spin. A cell counts as relaxed if no force is over 0.15 eV/Å. A learned potential proposes how the ions follow a strain or a field, and directions in which it slides are pinned. That can leave one cell's modulus a fifth too high. The moduli are Voigt's averages, an upper bound. Neighbours are counted within 1.32 times the cation's usual distance to its three nearest anions, and their means are over the cations. The mean bond length averages each kind of bond's median. The formation energy is from the elements' crystals and molecules, whose runs had their own cutoff and k-meshes, with no correction. The electrons' responses are plain r²SCAN's. The spectrum is of independent electrons on a finer mesh, with the empty bands raised by HSE06's shift. Tauc's line is fitted where α is 30,000 to 200,000 per cm, and no gap is given where it ends well below the cells' lowest transitions. The index is at 633 nm, from ε∞ in a finite field, with that spectrum's dispersion.", "check_against_measurements": {"summary": "Against measurements on dense films and bulk glasses of oxides and oxynitrides, this method's mean error, and its root-mean-square error in a change, were: density 1% low and 5% (45 cases); Young's modulus 18% low and 21% (29 cases); index 1% high and 3% (34 cases); dielectric constant κ 3% low and 37% (76 cases); Tauc gap 13% low and 23% (31 cases, and 1 with no value). Over amorphous materials of all sorts, they were 1% high and 2% for 50 bond lengths, and 1% high and 13% for 53 coordination numbers. No formation energy or thermal conductivity was compared.", "properties": {"density": {"bar": "met", "least_change_taken_as_resolved": "12%"}, "Young's modulus": {"bar": "missed, with an error in a change of 21% (23% among films), against a bar of 11% and 64% for predicting no change", "least_change_taken_as_resolved": "26%"}, "refractive index": {"bar": "missed, with an error in a change of 4.1% among films, against a bar of 3.5% and 19% for predicting no change", "least_change_taken_as_resolved": "7%"}, "dielectric constant κ": {"bar": "missed, with an error in a change of 37% (45% among films), against a bar of 15% and 90% for predicting no change", "least_change_taken_as_resolved": "57%"}, "Tauc gap": {"bar": "missed, with an error in a change of 23%, against a bar of 9% and 39% for predicting no change", "least_change_taken_as_resolved": "26%"}, "mean bond length": {"bar": "missed, with an error in a change of 2.7% among films, against a bar of 2% and 22% for predicting no change", "least_change_taken_as_resolved": "4%"}, "mean coordination number": {"bar": "missed, with an error in a change of 13% (15% among films), against a bar of 10% and 69% for predicting no change", "least_change_taken_as_resolved": "17%"}}}, "atoms_in_the_cell": {"Hf": 16, "La": 11, "O": 67, "Si": 3, "Ta": 5}, "density_g_per_cm3": 7.485, "youngs_modulus_gpa": 100.165, "mean_coordination": 6.114, "mean_bond_length_angstrom": 2.186, "formation_energy_ev_per_atom": -3.584, "static_dielectric_constant": 17.397, "refractive_index": 2.018, "tauc_gap_ev": 5.27, "bulk_modulus_gpa": 103.111, "shear_modulus_gpa": 37.428, "electronic_dielectric_constant": 3.955, "hse06_gap_between_levels_at_gamma_ev": 5.026, "failures": [], "structure_from_the_learned_potential": {"cubic_cell_side_angstrom": 11.28, "positions_angstrom": {"Hf": [[1.322, 10.693, 2.621], [5.732, 2.621, 8.317], [1.734, 6.136, 5.172], [7.613, 4.49, 10.332], [3.007, 0.036, 8.18], [1.492, 8.082, 8.39], [1.558, 4.598, 1.486], [5.708, 2.464, 4.901], [8.889, 0.834, 10.116], [0.442, 10.71, 10.071], [9.983, 5.711, 7.224], [3.692, 7.626, 3.018], [7.604, 5.01, 4.611], [6.204, 10.192, 3.609], [3.269, 10.894, 5.058], [7.024, 7.125, 1.383]], "La": [[4.769, 7.704, 6.419], [1.43, 2.7, 4.762], [9.102, 2.429, 6.688], [6.738, 10.813, 7.165], [6.136, 1.282, 1.118], [0.881, 3.452, 9.321], [9.395, 1.932, 2.874], [10.788, 10.577, 5.793], [10.439, 6.737, 10.604], [4.235, 5.862, 10.197], [9.271, 9.651, 1.903]], "O": [[6.776, 6.767, 5.309], [6.896, 9.367, 5.421], [5.144, 6.525, 2.146], [4.664, 3.288, 6.608], [2.103, 7.602, 6.529], [1.845, 4.653, 3.558], [8.994, 6.543, 3.988], [4.753, 0.958, 8.591], [2.361, 6.861, 1.429], [9.066, 7.053, 1.447], [1.253, 0.188, 0.595], [8.945, 0.077, 6.845], [8.947, 5.485, 9.207], [5.638, 4.467, 4.241], [5.047, 8.446, 11.255], [1.125, 10.225, 8.061], [5.122, 2.541, 2.858], [0.046, 6.216, 1.939], [10.771, 0.042, 2.838], [7.818, 8.65, 0.055], [0.134, 6.594, 8.43], [5.854, 4.324, 9.308], [7.653, 2.428, 9.316], [3.719, 4.503, 1.295], [9.968, 10.61, 11.007], [5.218, 0.444, 4.81], [2.894, 9.426, 1.788], [7.582, 2.701, 4.519], [2.318, 4.437, 6.289], [6.295, 3.65, 0.74], [5.642, 10.838, 10.692], [7.75, 10.614, 9.352], [0.934, 5.178, 10.874], [7.343, 5.317, 2.432], [6.112, 8.639, 8.442], [3.052, 7.438, 9.258], [2.953, 10.14, 10.038], [9.196, 7.675, 6.668], [11.016, 3.742, 2.021], [4.333, 9.208, 4.185], [6.709, 1.879, 6.758], [3.767, 6.552, 4.62], [9.483, 9.317, 4.327], [3.2, 3.799, 8.729], [2.463, 0.881, 3.516], [6.631, 6.177, 10.926], [8.353, 4.697, 6.44], [5.218, 10.514, 1.91], [0.369, 8.708, 10.07], [1.817, 2.805, 0.435], [8.469, 1.474, 0.634], [9.077, 4.594, 0.531], [1.985, 1.207, 9.686], [1.599, 7.571, 3.659], [10.721, 3.825, 7.626], [3.74, 0.854, 0.49], [10.653, 1.182, 9.303], [10.701, 1.654, 5.11], [1.523, 10.038, 4.538], [9.326, 4.146, 3.75], [2.461, 0.958, 6.41], [4.364, 5.768, 7.531], [0.303, 8.881, 1.803], [3.925, 10.074, 6.884], [11.161, 5.748, 5.628], [7.159, 8.575, 2.851], [7.601, 0.162, 2.916]], "Si": [[1.027, 7.495, 2.151], [2.29, 1.348, 0.035], [3.606, 4.395, 7.264]], "Ta": [[4.003, 10.045, 0.353], [8.327, 7.971, 5.064], [6.557, 9.28, 10.117], [5.358, 4.394, 2.218], [9.596, 5.25, 2.246]]}}, "structure_relaxed_by_dft": {"cubic_cell_side_angstrom": 11.266, "positions_angstrom": {"Hf": [[1.313, 10.68, 2.614], [5.706, 2.627, 8.32], [1.739, 6.141, 5.162], [7.614, 4.476, 10.314], [2.998, 0.045, 8.158], [1.501, 8.065, 8.381], [1.567, 4.597, 1.489], [5.693, 2.467, 4.904], [8.891, 0.811, 10.094], [0.458, 10.696, 10.043], [9.981, 5.711, 7.211], [3.692, 7.616, 3.007], [7.59, 4.997, 4.611], [6.185, 10.188, 3.607], [3.262, 10.886, 5.047], [7.023, 7.117, 1.399]], "La": [[4.771, 7.706, 6.414], [1.404, 2.709, 4.781], [9.081, 2.422, 6.687], [6.699, 10.809, 7.167], [6.128, 1.26, 1.087], [0.876, 3.473, 9.302], [9.369, 1.934, 2.876], [10.772, 10.549, 5.816], [10.419, 6.746, 10.595], [4.256, 5.87, 10.212], [9.251, 9.658, 1.888]], "O": [[6.768, 6.762, 5.293], [6.893, 9.366, 5.413], [5.145, 6.513, 2.128], [4.643, 3.284, 6.595], [2.114, 7.606, 6.516], [1.854, 4.646, 3.564], [8.988, 6.528, 3.965], [4.747, 0.946, 8.579], [2.363, 6.846, 1.421], [9.067, 7.039, 1.445], [1.254, 0.19, 0.591], [8.923, 0.081, 6.881], [8.969, 5.46, 9.199], [5.611, 4.459, 4.239], [5.022, 8.416, 11.235], [1.109, 10.212, 8.027], [5.153, 2.518, 2.848], [0.056, 6.201, 1.949], [10.754, 0.064, 2.799], [7.8, 8.65, 0.085], [0.153, 6.572, 8.421], [5.858, 4.342, 9.285], [7.632, 2.421, 9.324], [3.718, 4.497, 1.302], [9.961, 10.57, 10.966], [5.21, 0.445, 4.812], [2.873, 9.41, 1.794], [7.576, 2.716, 4.535], [2.295, 4.448, 6.304], [6.292, 3.639, 0.718], [5.599, 10.794, 10.652], [7.721, 10.589, 9.349], [0.933, 5.177, 10.872], [7.33, 5.295, 2.437], [6.109, 8.604, 8.408], [3.06, 7.428, 9.254], [2.893, 10.131, 10.017], [9.2, 7.668, 6.649], [11.006, 3.735, 2.034], [4.318, 9.203, 4.178], [6.686, 1.888, 6.759], [3.767, 6.535, 4.598], [9.484, 9.314, 4.319], [3.215, 3.775, 8.729], [2.465, 0.876, 3.51], [6.66, 6.183, 10.91], [8.346, 4.715, 6.44], [5.206, 10.474, 1.895], [0.37, 8.693, 10.043], [1.822, 2.808, 0.456], [8.467, 1.438, 0.631], [9.051, 4.563, 0.542], [1.993, 1.228, 9.666], [1.601, 7.571, 3.651], [10.731, 3.819, 7.58], [3.736, 0.842, 0.481], [10.653, 1.204, 9.294], [10.678, 1.626, 5.115], [1.507, 10.033, 4.54], [9.322, 4.142, 3.768], [2.45, 0.973, 6.402], [4.354, 5.77, 7.522], [0.292, 8.873, 1.797], [3.928, 10.066, 6.876], [11.146, 5.755, 5.606], [7.164, 8.563, 2.869], [7.571, 0.174, 2.903]], "Si": [[1.029, 7.489, 2.142], [2.286, 1.355, 0.031], [3.597, 4.393, 7.262]], "Ta": [[3.974, 10.024, 0.343], [8.317, 7.962, 5.041], [6.539, 9.236, 10.098], [5.367, 4.377, 2.214], [9.597, 5.236, 2.252]]}}, "run_times": ["melt and quench on the learned potential PET-MAD-S 1.6 (with VASP's single points, to correct its pressure), 6 runs (97 to 103 atoms): 11,035 to 12,779 s each on 4 vCPUs (AMD EPYC).", "r²SCAN+rVV10 relaxation in VASP, 6 runs (97 to 103 atoms): 516 to 8,503 s each on 16 vCPUs (AMD EPYC).", "r²SCAN response to a field in VASP, 4 runs (97 to 102 atoms): 1,934 to 3,884 s each on 16 vCPUs (AMD EPYC).", "r²SCAN+rVV10 force constants in VASP, 4 runs (97 to 102 atoms): 859 to 2,258 s each on 16 vCPUs (AMD EPYC).", "r²SCAN+rVV10 elastic constants in VASP, 6 runs (97 to 103 atoms): 1,133 to 2,687 s each on 16 vCPUs (AMD EPYC, Intel Xeon).", "HSE06 levels in VASP, 4 runs (97 to 102 atoms): 313 to 441 s each on 16 vCPUs (AMD EPYC, Intel Xeon).", "r²SCAN optical spectrum in VASP, 4 runs (97 to 102 atoms): 822 to 1,637 s each on 16 vCPUs (AMD EPYC)."]}